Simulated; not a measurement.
{"formula": "PtCuAu3", "space_group": "C2/c", "property": "plasma frequency and Fermi velocity", "method": {"name": "r²SCAN", "program": "The DFT code and BoltzTraP2 26.3.1", "known_error": "In our tests on 28 metals, its plasma frequencies missed the measured ones by 13% in the median and were mostly too high, most of all in the magnets Fe and FeSn, at 1.7 and 2.6 times the measured."}, "notes": ["BoltzTraP2 interpolated the bands from 8668 irreducible k-points. The sums over the Fermi surface are at 300 K, without spin–orbit coupling. The plasma frequency is Drude's, unscreened. All electrons are taken to have one mean free path λ, which isn't calculated. Correlations that make electrons heavier are left out."], "values": {"plasma_frequency_eV": 6.48, "rms_fermi_velocity_1e5_m_per_s": 9.18, "resistivity_times_mean_free_path_1e-16_ohm_m2": 11.0, "lowest_plasma_frequency_eV": 6.27, "highest_plasma_frequency_eV": 6.88, "resistivity_times_mean_free_path_along_best_axis_1e-16_ohm_m2": 9.69, "resistivity_times_mean_free_path_along_worst_axis_1e-16_ohm_m2": 11.8}, "structure": {"cell": {"a": 4.81, "b": 14.45, "c": 4.825, "beta": 107.62}, "sites": [["Pt", "4e", 0, 0.1521, 0.25], ["Cu", "4e", 0, 0.3448, 0.25], ["Au", "4e", 0, 0.5536, 0.25], ["Au", "4e", 0, 0.7505, 0.25], ["Au", "4e", 0, 0.9469, 0.25]], "relaxed_in": "r²SCAN", "starting_structure": "a calculated one from the Alexandria database"}, "ground_state": {"method": "r²SCAN", "program": "dft", "energy_above_hull_meV_per_atom": 64, "magnetic_order": "none"}, "notes_on_the_results": {"notes": ["The plasma frequency is 6.88 eV along a, 6.28 along b and 6.27 normal to the ab plane, with a root mean square of 6.48. On their own k-mesh, these sums have 0.30 states per eV and atom at the Fermi level.", "The resistivity times λ is 9.69 × 10⁻¹⁶ Ω m² at 6° from a, 11.7 along b and 11.8 at 6° from the normal to the ab plane, with a harmonic mean of 11.0."]}, "run_times": {"this_property": ["r²SCAN single point with band energies, 21 runs (10 atoms, 320 k-points): from 29 s (bands at 542 k-points) to 63 s (bands at 963 k-points) on 16 vCPUs (Intel Xeon), summing to 15 min.", "BoltzTraP2, band interpolation and Boltzmann transport, 4 runs (10 atoms, 6 bands): from 10 s (153 irreducible k-points) to 49 s (3,064 irreducible k-points) on 4 vCPUs (AMD EPYC), summing to 87 s.", "BoltzTraP2, band interpolation and Boltzmann transport (10 atoms, 6 bands, 8,668 irreducible k-points): 2.9 min on 32 vCPUs (Intel Xeon).", "Together these used 5.7 vCPU-hours."]}}